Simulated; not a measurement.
{"formula": "Mn3O4", "space_group": "I4_1/amd", "property": "the elastic constants, and the bulk, shear and Young's moduli, in HSE06", "method": {"name": "small strains in HSE06, starting from the crystal as relaxed in HSE06", "program": "dft", "run_in": "HSE06", "as_run": ["The DFT code strained the relaxed crystal in HSE06. Its stresses aren't corrected for its coarse k-mesh, since r²SCAN may not hold this insulator's state."], "by_quantity": ["bulk modulus: HSE06, Hill's mean"], "in_general": "The crystal is relaxed in HSE06, with D3 dispersion if its ground state is in HSE06+D3 or has layers, chains or molecules, and strained slightly along each independent direction, in its magnetic order. Each cell's atoms are relaxed on a coarse k-mesh, and r²SCAN's change of stress on a fine one corrects for that, except in magnetic, correlated or nearly gapless insulators. The moduli are Hill's means at 0 K. The DFT code relaxes the crystal and each strained cell's atoms, and gives the stresses. Our own scripts combine them and fit the constants."}, "notes": ["The DFT code strained the relaxed crystal in HSE06. Its stresses aren't corrected for its coarse k-mesh, since r²SCAN may not hold this insulator's state."], "structure": {"origin_choice": 2, "cell": {"a": 5.745, "c": 9.525}, "sites": [["Mn", "4a", 0, 0.75, 0.125], ["Mn", "8d", 0, 0, 0.5], ["O", "16h", 0, 0.029, 0.2575]], "relaxed_in": "HSE06", "starting_structure": "a measured one from the Crystallography Open Database"}, "values": {"bulk_modulus_in_HSE06_in_GPa": 140, "shear_modulus_in_HSE06_in_GPa": 53, "Young's_modulus_in_HSE06_in_GPa": 141}, "notes_on_the_results": {"notes": ["Elastic constants in GPa (atoms relaxed under strains of about 1%, x along a and y in the plane of a and b, averaged over magnetic domains): C₁₁ = 285, C₁₂ = 81.7, C₁₃ = 101, C₃₃ = 161, C₄₄ = 56.4, C₆₆ = 27.2.", "A polycrystal, by Hill's mean: bulk modulus 140 GPa, shear modulus 52.8 GPa, Young's modulus 141 GPa, Poisson's ratio 0.33."]}, "run_times": {"this_calculation": ["HSE06 relaxation in a fixed cell for the elastic constants, 7 runs (14 atoms, 32 k-points, spin-polarised): from 4.1 min (2 steps) to 21 min (7 steps) on 16 vCPUs (AMD EPYC), summing to 91 min."]}}